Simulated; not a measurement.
{"formula": "BaCaFe4O8", "space_group": "P-31m", "property": "Raman spectrum", "method": {"name": "harmonic modes at Γ, from force constants by displacements in r²SCAN+U, and Raman tensors by perturbation theory in PBEsol, with Placzek's formula for a powder's areas at 532 nm and 300 K, off resonance", "program": "The DFT code, with our own scripts for the modes, their symmetries and their areas", "known_error": "In our tests on 11 magnets with a gap, ten of them with a U, half of 62 measured Raman lines were met within 1.2%, and nine in ten within 3.8%."}, "notes": ["Strongest means of largest area. Widths aren't calculated, and a narrow line may stand taller.", "At third order the DFT code takes a magnet only in a GGA without a U, whose gap is usually far too narrow, and the response may then be several times too large. So the lines' areas, the permittivity and any longitudinal frequency are unsettled, and nothing that rests on them counts as a value.", "Only a few kinds of bond are examined in naming a mode's motion, so it may also stretch others.", "Scattering by magnons is left out.", "The remaining notes are on the crystal's structure and ground state.", "In our tests on oxides, the gap in r²SCAN with a U missed measured ones by 0.5 eV on average, and was about as often too wide as too narrow.", "r²SCAN+U can choose the wrong magnetic order, or give one to a crystal that really has none."], "caution": "Some of these results are doubtful; see the notes after them.", "values": {"lines_allowed_by_symmetry": 9, "strongest_line_cm-1": null, "strongest_line_percent_of_area": null, "strongest_line_efficiency_1e-9_per_cm_per_sr": null, "total_efficiency_1e-9_per_cm_per_sr": null, "lines": [{"frequency_cm-1": 99, "symmetry": "Eg", "area_percent_of_strongest": null, "kinetic_energy_and_motion": "Fe 54%, O 46%"}, {"frequency_cm-1": 184, "symmetry": "Eg", "area_percent_of_strongest": null, "kinetic_energy_and_motion": "O 70%, Fe 30%"}, {"frequency_cm-1": 253, "symmetry": "A1g", "area_percent_of_strongest": null, "kinetic_energy_and_motion": "O 63%, Fe 37%"}, {"frequency_cm-1": 254, "symmetry": "Eg", "area_percent_of_strongest": null, "kinetic_energy_and_motion": "O 60%, Fe 40%"}, {"frequency_cm-1": 316, "symmetry": "Eg", "area_percent_of_strongest": null, "kinetic_energy_and_motion": "O 70%, Fe 30%"}, {"frequency_cm-1": 359, "symmetry": "A1g", "area_percent_of_strongest": null, "kinetic_energy_and_motion": "Fe 52%, O 48%"}, {"frequency_cm-1": 525, "symmetry": "Eg", "area_percent_of_strongest": null, "kinetic_energy_and_motion": "O 72%, Fe 28%; stretches Fe–O"}, {"frequency_cm-1": 573, "symmetry": "A1g", "area_percent_of_strongest": null, "kinetic_energy_and_motion": "O 89%; stretches Fe–O"}, {"frequency_cm-1": 603, "symmetry": "Eg", "area_percent_of_strongest": null, "kinetic_energy_and_motion": "O 82%, Fe 18%; stretches Fe–O"}], "optical_modes_by_where_symmetry_allows_them": {"Raman": "3A1g + 6Eg", "infrared": "5A2u + 7Eu", "neither Raman nor infrared": "2A1u + 3A2g"}, "mean_electronic_permittivity_in_PBEsol": null}, "structure": {"cell": {"a": 5.421, "c": 7.698}, "sites": [["Ba", "1a", 0, 0, 0], ["Ca", "1b", 0, 0, 0.5], ["Fe", "4h", "1/3", "2/3", 0.2402], ["O", "2c", "1/3", "2/3", 0], ["O", "6k", 0.3319, 0, 0.3029]], "relaxed_in": "r²SCAN+U (U = 2.5 eV on Fe)", "starting_structure": "a measured one from the Crystallography Open Database"}, "ground_state": {"method": "r²SCAN+U", "program": "dft", "energy_above_hull_meV_per_atom": 0, "magnetic_order": "antiferromagnetic"}, "notes_on_the_results": {"notes": ["By the unsettled areas, the line of largest area, at 525 cm⁻¹ and of symmetry Eg, has an efficiency of 3224 × 10⁻⁹ per cm and steradian, and 63% of the area of all the lines. Together, they have 5107 × 10⁻⁹ per cm and steradian.", "For the three strongest lines by the unsettled areas, the sites with at least 15% of the kinetic energy are: O2 (72%) and Fe (28%) in the Eg line at 525 cm⁻¹; Fe (52%) and O2 (48%) in the A1g line at 359 cm⁻¹; Fe (54%) and O2 (41%) in the Eg line at 99 cm⁻¹. An element's sites are numbered in the structure's order.", "With a least direct gap of only 1.71 eV in PBEsol, the Raman strengths are rough, and in our test a gap of 1.2 eV gave ZnO the wrong strongest line. They grow fast as a gap narrows, so any error in the gap shows in them, and a laser of 2.33 eV that is near the real gap, or above it, gives other strengths, by resonance.", "A separate calculation of its harmonic spectrum, by frozen waves, found no imaginary mode at its own wavevectors."]}, "run_times": {"this_property": ["r²SCAN+U finite-difference Γ-point phonons with their ground state (14 atoms, 48 k-points, spin-polarised): 97 s on 16 vCPUs (AMD EPYC).", "PBEsol single point, 3 runs (14 atoms, spin-polarised): from 5 s (48 k-points) to 20 s (245 k-points) on 4 vCPUs (AMD EPYC), summing to 32 s.", "PBEsol DFPT Raman tensors and χ⁽²⁾ with their ground state (14 atoms, 75 k-points, 144-point k-mesh for the field's response in a reduced basis, spin-polarised): 36 min on 16 vCPUs (AMD EPYC).", "PBEsol single point with band energies, 3 runs (14 atoms, 245 k-points, spin-polarised): from 11 s (bands at 19 k-points) to 14 s (bands at 76 k-points) on 16 vCPUs (AMD EPYC), summing to 39 s.", "Together these used 10 vCPU-hours."]}}